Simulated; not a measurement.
{"formula": "NbFeP", "space_group": "Pnma", "property": "Bader charges", "method": {"name": "r²SCAN, with Bader's analysis of the density", "program": "our DFT code", "known_error": "In our tests on over 100 crystals, our DFT code's and VASP's mean charges of an element differed by 0.01 e in the median, and by about 0.3 e at most, in perchlorates, where our DFT code's match a calculation with all the electrons."}, "notes": ["A Bader charge is not an oxidation state: in a salt it's usually smaller, and in an alloy it also counts how the atoms share the space.", "Our own script averages the atoms' charges, and gives any maximum of the density on a bond between two like atoms of a non-metal or metalloid to those atoms.", "Electrons between the atoms, as in an electride, count as an atom's unless the density has a maximum there."], "structure": {"cell": {"a": 6.12, "b": 3.577, "c": 6.892}, "sites": [["Nb", "4c", 0.0201, 0.25, 0.1774], ["Fe", "4c", 0.1407, 0.25, 0.5628], ["P", "4c", 0.2792, 0.25, 0.8828]], "relaxed_in": "r²SCAN", "starting_structure": "a calculated one from the Materials Project"}, "values": {"mean_charges_e": {"Nb": 1.26, "Fe": -0.04, "P": -1.23}, "mean_basin_volumes_Å3": {"Nb": 12.6, "Fe": 10.5, "P": 14.6}}, "ground_state": {"method": "r²SCAN", "program": "our DFT code", "energy_above_hull_meV_per_atom": 0, "magnetic_order": "none"}, "run_times": {"this_property": ["Our DFT code, r²SCAN single point with Bader charges (12 atoms, 588 k-points): 35 s on 4 vCPUs (AMD EPYC)."]}}